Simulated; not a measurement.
{"formula": "Pt2IrO6", "space_group": "C2/m", "property": "magnetic ordering temperature, exchange couplings and magnons", "method": {"name": "r²SCAN linear response, with a classical Monte Carlo", "program": "The DFT code and UppASD 6.0.2"}, "notes": ["The spins are turned slightly, with all the electrons free to relax, and the energy is mapped on E = −Σ J e·e over pairs of unit vectors, so a positive J favours parallel spins.", "The magnons are from linear spin-wave theory without anisotropy.", "The Curie–Weiss temperature is much rougher than an ordering temperature, and can have the wrong sign where couplings compete.", "A coupling's neighbours are the number of such pairs that an atom of its first site has, on average.", "With the same couplings, quantum spins S would have mean-field and Curie–Weiss temperatures (S + 1)/S times as large as these classical ones.", "The values leave out spin–orbit coupling.", "The remaining notes are on the crystal's structure and ground state.", "Without a U, the gap in r²SCAN+rVV10 of a compound with moments on an open d shell can be several times too narrow.", "The magnetic orders were compared without spin–orbit coupling, which is strong on Ir, and can change which is lowest.", "r²SCAN+rVV10 can choose the wrong magnetic order, or give one to a crystal that really has none."], "caution": "Some of these results are doubtful; see the notes after them.", "structure": {"cell": {"a": 12.283, "b": 3.119, "c": 5.494, "beta": 91.63}, "sites": [["Pt", "4i", 0.3332, 0, 0.6662], ["Ir", "2a", 0, 0, 0], ["O", "4i", 0.1602, 0, 0.0993], ["O", "4i", 0.1722, 0, 0.5703], ["O", "4i", 0.492, 0, 0.7689]], "relaxed_in": "r²SCAN+rVV10", "starting_structure": "a calculated one from the Alexandria database"}, "values": {"neel_temperature_K": null, "mean_field_temperature_K": 244, "curie_weiss_temperature_K": -191, "model_keeps_the_order": true, "magnon_bandwidth_meV": 231, "fastest_magnon_speed_km_per_s": 110, "slowest_magnon_speed_km_per_s": 0.36, "mean_spins_with_what_they_induce_μB": {"Ir": 0.6}, "chief_couplings": [{"pair": "Ir–Ir", "distance_Å": 3.12, "neighbours": 2, "spins": "opposed", "J_meV": -28.3}, {"pair": "Ir–Ir", "distance_Å": 6.24, "neighbours": 2, "spins": "parallel", "J_meV": 3.0}, {"pair": "Ir–Ir", "distance_Å": 6.32, "neighbours": 4, "spins": "parallel", "J_meV": 0.27}, {"pair": "Ir–Ir", "distance_Å": 6.34, "neighbours": 2, "spins": "parallel", "J_meV": -0.17}, {"pair": "Ir–Ir", "distance_Å": 6.34, "neighbours": 2, "spins": "opposed", "J_meV": 0.06}]}, "ground_state": {"method": "r²SCAN+rVV10", "program": "dft", "energy_above_hull_meV_per_atom": 161, "magnetic_order": "antiferromagnetic"}, "notes_on_the_results": {"notes": ["In this calculation it is an insulator, with a gap of 0.42 eV. That is judged on a k-mesh, between whose points so narrow a gap may close.", "All of one atom's couplings add up to: Ir +63.0 meV. In such a sum each counts as positive where it favours this order. The model fades them out between 7 and 14 Å, and each sum is of the faded ones, though the chief couplings are given whole. In the model, parallel spins lie 56 meV per spin above this order, with the structure held.", "In the model this order is stable against every small turn, so no spiral, canting or other order lies lower.", "In a classical Monte Carlo (UppASD) it orders at 31 K, against 244 K in mean field. Its couplings of over a twentieth of the strongest join the spins only into chains. The Monte Carlo's figure then rests on what little holds the order together, and on the shape of the sample that was simulated, so it isn't given as a value. Whether and where the real crystal orders would also depend on quantum fluctuations and on the anisotropy, which is left out.", "The response is on a k-mesh of 150 points, with a smearing of 0.05 eV.", "The remaining notes are on the crystal's structure and ground state.", "The gap with spin–orbit coupling isn't given, since it didn't pass our checks."]}, "run_times": {"this_property": ["r²SCAN single point (18 atoms, 100 k-points, spin-polarised, light settings): 6 s on 16 vCPUs (AMD EPYC).", "r²SCAN single point with exchange couplings (18 atoms, 150 k-points, spin-polarised): 5.7 min on 16 vCPUs (Intel Xeon).", "UppASD, classical Heisenberg Monte Carlo temperature scan with the model's ground state and spin waves (2 spins and 122 couplings per cell, supercells of some thousands of spins): 1.8 min on 2 vCPUs (AMD EPYC).", "Together these used 96 vCPU-minutes."]}}